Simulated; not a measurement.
{"formula": "Bi2WO6", "space_group": "Pca2_1", "property": "relaxed structure and ground state", "method": {"name": "revPBE+D3", "program": "dft", "in_general": "The crystal is relaxed with density functional theory in a plane-wave PAW code, using revPBE+D3, with spin. That is revPBE, a GGA functional, with the D3(BJ) correction for dispersion forces. DFT starts from a learned potential's guess (PET-MAD or PET-OMat) where that lies near the starting structure, and from the starting structure too where the guess goes far. A few collinear magnetic orders are tried wherever a moment survives, and the relaxation keeps the starting symmetry unless such an order lowers it. All this is at 0 K, for perfectly ordered crystals, without zero-point energy, spin–orbit coupling or a Hubbard U.", "caveats": ["Spin–orbit coupling, which is left out, may narrow this gap. In our tests on 266 insulators with bismuth, pooled over methods from PBE and r²SCAN to hybrids and G₀W₀, it took 0.45 eV off the gap in the median, and up to 1.7."]}, "values": {"volume_Å3_per_atom": 13.75, "density_g_per_cm3": 9.36, "formation_energy_eV_per_atom": -1.664, "band_gap_eV": 2.24, "least_direct_gap_eV": 2.24, "magnetic_order": "none"}, "structure": {"cell": {"a": 5.484, "b": 16.494, "c": 5.474}, "sites": [["Bi", "4a", 0.0193, 0.0775, 0.0125], ["Bi", "4a", 0.0213, 0.5776, 0.5], ["W", "4a", -0.0067, 0.7502, 0.0192], ["O", "4a", 0.0608, 0.1407, 0.6028], ["O", "4a", 0.0711, 0.6415, 0.0842], ["O", "4a", 0.195, 0.768, 0.7645], ["O", "4a", 0.2106, 0.2679, 0.8567], ["O", "4a", 0.2434, 0.998, 0.2888], ["O", "4a", 0.2429, 0.4981, 0.7746]], "relaxed_in": "revPBE+D3", "starting_structure": "a measured one from the Crystallography Open Database", "before_relaxation": {"space_group": "Pca2_1", "cell": {"a": 5.434, "b": 16.432, "c": 5.456}, "sites": [["Bi", "4a", 0.0141, 0.0747, 0], ["Bi", "4a", 0.0261, 0.5803, 0.488], ["W", "4a", 0.0016, 0.7512, 0.015], ["O", "4a", 0.045, 0.1388, 0.595], ["O", "4a", 0.071, 0.6435, 0.078], ["O", "4a", 0.205, 0.7651, 0.771], ["O", "4a", 0.212, 0.265, 0.848], ["O", "4a", 0.238, 0.999, 0.282], ["O", "4a", 0.241, 0.5032, 0.773]]}}, "measured": ["Measured at 296 K: a = 5.434 Å, b = 16.432 Å and c = 5.456 Å (Okudera et al., Acta Crystallographica B, 2018; COD 2108252). The relaxed volume is 1.6% larger. In the measured cell, the relaxed fractional coordinates put every atom within 0.10 Å of its measured place."], "notes_on_the_results": {"notes": ["Relaxed Bi₂WO₆: space group Pca2_1, 36 atoms in the primitive cell, 13.75 Å³ per atom, 9.36 g/cm³", "Neighbours: Bi1 has 6 O at 2.22 to 2.58 Å. Bi2 has 7 O (6 at 2.22 to 2.52 and 1 at 2.95 Å) [2 more O at 3.38 to 3.45 Å]. W has 6 O (4 at 1.80 to 1.88 and 2 at 2.18 to 2.19 Å) [WO₆ octahedron, uneven bonds, angles 80 to 100°]. O1 and O2 have 1 W at 1.88 Å and 2 Bi at 2.48 to 2.58 Å. O3 has 2 W at 1.80 and 2.19 Å (158° apart). O4 has 2 W at 1.81 and 2.18 Å (146° apart) and 1 Bi at 2.95 Å. O5 and O6 have 4 Bi at 2.22 to 2.48 Å. The shortest Bi–Bi distance is 3.71 Å, W–W 3.82 Å and Bi–W 3.85 Å.", "DFT ends in this structure both from the starting structure and from a learned potential's guess.", "Formation energy: −1.664 eV per atom, from rhombohedral Bi (space group R-3m), bcc W (space group Im-3m) and O₂ molecules.", "Magnetism: no moments survive from a start with parallel spins.", "Band gap (revPBE+D3): 2.24 eV, direct, at a point near k = (0.06, 0, 0). The conduction bands are as low at the zone-boundary point k = (0, 0.5, 0), to within 0.01 eV. Spin–orbit coupling, which is left out, may narrow this gap. In our tests on 266 insulators with bismuth, pooled over methods from PBE and r²SCAN to hybrids and G₀W₀, it took 0.45 eV off the gap in the median, and up to 1.7. Here k is in the reciprocal axes of the conventional cell."]}, "run_times": {"this_calculation": ["The learned potential PET-MAD, first guess at the structure, which DFT may not use (36 atoms): 10 s on 4 vCPUs (AMD EPYC).", "revPBE+D3 single point, 2 runs (36 atoms, 18 k-points, spin-polarised): 97 s to 1.7 min each on 4 vCPUs (AMD EPYC).", "revPBE+D3 single point (36 atoms, 100 k-points): 41 s on 16 vCPUs (Intel Xeon).", "revPBE+D3 relaxation (36 atoms, 18 k-points, 10 steps): 36 s on 16 vCPUs (AMD EPYC).", "revPBE+D3 relaxation (36 atoms, 12 k-points, 8 steps): 58 s on 4 vCPUs (AMD EPYC).", "revPBE+D3 single point with band energies (36 atoms, 18 k-points, bands at 47 k-points): 23 s on 16 vCPUs (AMD EPYC).", "revPBE+D3 single point with band energies (36 atoms, 18 k-points, bands at 8 k-points): 34 s on 4 vCPUs (AMD EPYC).", "s-dftd3, D3 dispersion energies at several volumes (36 atoms): 1 s on 4 vCPUs (Intel Xeon).", "Together these used 47 vCPU-minutes."]}}